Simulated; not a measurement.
{"formula": "AgNiAlF6", "space_group": "P-31c", "property": "magnetic ground state among collinear orders", "method": {"name": "r²SCAN+U (U = 2.4 eV on Ni)", "program": "dft", "known_error": "On oxides and halides with a U in our tests, it told rightly whether a magnet has a net moment or is an antiferromagnet in 158 of 184, missed measured ordered moments by 0.3 μB on average, and gave an order to 10 of 11 that really have none. Its competing phases and elements may have used one too. Put on one zero, their energies agreed within 0.13 meV per atom in nine of ten, but about one magnetic run in fifty ended in another state."}, "notes": ["The moments are spins alone, and a site's is that within a sphere whose radius is about 0.4 of its atom's shortest bond.", "In our tests on five chlorides and bromides, the gap in r²SCAN with a U was up to 1.5 eV too narrow. We have tested no fluoride, whose gap may be several eV too narrow."], "caution": "Some of these results are doubtful; see the notes after them.", "values": {"magnetic_order": "ferromagnetic", "kind_of_order_is_decided_in_this_method": false, "net_moment_μB_per_formula_unit": 2.0, "magnetisation_T": 0.2, "site_moments_μB": {"Ni": 1.75, "F": 0.03}, "list_of_orders": [{"order": "spins opposed in 2/3 of the Ni–Ni pairs at 5.11 Å and 2/3 at 5.97 Å", "energy_meV_per_magnetic_atom": -0.1}, {"order": "spins opposed in 2/3 of the Ni–Ni pairs at 5.11 Å and half at 5.97 Å", "energy_meV_per_magnetic_atom": -0.1}, {"order": "spins opposed in 2/3 of the Ni–Ni pairs at 5.11 Å and 1/3 at 5.97 Å", "energy_meV_per_magnetic_atom": -0.1}, {"order": "spins opposed in none of the Ni–Ni pairs at 5.11 Å and all at 5.97 Å", "energy_meV_per_magnetic_atom": 0.0}, {"order": "parallel spins", "energy_meV_per_magnetic_atom": 0}]}, "structure": {"cell": {"a": 5.107, "c": 10.384}, "sites": [["Ag", "2b", 0, 0, 0], ["Ni", "2c", "1/3", "2/3", 0.25], ["Al", "2d", "2/3", "1/3", 0.25], ["F", "12i", 0.0284, 0.385, 0.6517]], "relaxed_in": "r²SCAN+U (U = 2.4 eV on Ni)", "starting_structure": "a calculated one from the Alexandria database"}, "ground_state": {"method": "r²SCAN+U", "program": "dft", "energy_above_hull_meV_per_atom": 36}, "notes_on_the_results": {"notes": ["By their coarse meshes of k-points, the list's energies can be several meV off.", "The lowest orders that were compared lie within 1 meV per magnetic atom of each other, so in this method the crystal would order only below about 10 K, if at all, unless other pairs of spins couple more strongly.", "The magnetic order is undecided, since the lowest states are too close to rank with confidence. One of them has opposed spins and no net moment, and the values are for another.", "This is the lowest state found from seven collinear starts. The list's distances and energies, per Ni, are from rougher runs with fewer k-points, on the structure relaxed from parallel spins. The differences below zero are too small for those runs to tell, and weren't followed up. The list leaves out further states, from 0.0 up."]}}